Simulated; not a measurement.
{"formula": "BaTeF6", "space_group": "Fdd2", "property": "lattice thermal conductivity", "of": {"temperature_K": 300}, "method": {"name": "the phonons' Boltzmann equation with three-phonon, four-phonon and isotope scattering, and wave-like tunnelling between branches, on forces from r²SCAN", "program": "The DFT code, phono3py 4.13 and FourPhonon 1.3, with our own scripts for the force constants", "known_error": "In our tests near 300 K, some in PBEsol, crystals that were too anharmonic for this method or had imaginary modes came out at 0.3 to 4 times the measured value."}, "notes": ["An element's sites are numbered in the order in which the structure lists them.", "Wavevectors q are in the reciprocal axes of the conventional cell.", "The values leave out spin–orbit coupling.", "The remaining notes are on the crystal's structure and ground state.", "The gap of a halide in r²SCAN is typically 25 to 35% too narrow, by our tests.", "With spin–orbit coupling a gap in r²SCAN is usually too narrow, so it needn't be nearer the real one than the gap without."], "caution": "Some of these results are doubtful; see the notes after them.", "structure": {"cell": {"a": 15.105, "b": 15.254, "c": 8.956}, "sites": [["Ba", "16b", 0.0766, 0.116, 0], ["Te", "16b", 0.1061, 0.1433, 0.5613], ["F", "16b", 0.0053, 0.1584, 0.7067], ["F", "16b", 0.0186, 0.3932, 0.7512], ["F", "16b", 0.0848, 0.2657, 0.4949], ["F", "16b", 0.0831, 0.4482, 0.4594], ["F", "16b", 0.0901, 0.4572, 0.9697], ["F", "16b", 0.1096, 0.2992, 0.9553]], "relaxed_in": "r²SCAN", "starting_structure": "a measured one from the Crystallography Open Database"}, "values": {"conductivity_W_per_m_K": null}, "ground_state": {"method": "r²SCAN", "program": "dft", "energy_above_hull_meV_per_atom": 0, "magnetic_order": "none"}, "notes_on_the_results": {"notes": ["The conductivity isn't settled, since at 300 K the calculated widths of its phonons are on average 16.5% of their frequencies, counting none as over 100%, and we trust this perturbation theory only up to 8%. Without four-phonon scattering, whose calculated rates are unsure once they are so high, the mean width would be 7.6%. The fitted force constants give no imaginary phonon.", "The solution itself came to 0.51 W/(m K), as a mean over directions. That and the figures below may be far off, and count as no values. In our tests, crystals that were too anharmonic mostly came out at 0.4 to 0.9 times their measured conductivities, but CuI at 4 times. The force constants were fitted to the forces in 70 randomly displaced supercells, with Born charges found by perturbation theory with r²SCAN.", "By direction, the solution came to 0.54 W/(m K) along a, 0.49 along b and 0.50 along c.", "The heat capacity is 2.23 MJ/(m³ K). In displacements as large as classical thermal motion's, the cubic forces are 18% of the harmonic ones. The strongest bonds set that figure, which says little of a loosely held atom. Over all the modes, most of which carry little heat, the phonons' widths are on average 16.5% of their frequencies, and would be 7.6% without four-phonon scattering. Four-phonon collisions make 39% of the scattering of those that carry the heat.", "Half of the heat is carried by phonons below 28 cm⁻¹, and nine tenths below 284, in a spectrum that reaches 627 and whose widest gap runs from 364 to 433. Half is carried by free paths of over 1.5 nm, in modes that hold 0.37% of the heat capacity. Half is carried by phonons that are faster than 1.4 km/s, and half by those that live longer than 0.99 ps. These medians follow whichever modes still carry the heat, so more scattering can raise them.", "By frequency, in steps of 50 cm⁻¹ from zero, the shares of the heat are 60, 14, 6, 4, 3, 4, 1, 1, 1 and 3%, with 3% above 500. By branch, counted from the lowest at each wavevector, the first 6 carry 23, 21, 13, 1, 1 and 1%, and the other 90 together 41%.", "These are the 8 modes with the largest shares of the heat on this mesh of 180 wavevectors, each with its number of equivalent wavevectors, its frequency, speed and lifetime, and their joint share: branch 2 at q = (0, 1/3, 0), ×2, 14 cm⁻¹, 1.8 km/s, 11 ps, 5.7%; branch 1 at q = (0, 0, 1/5), ×2, 14 cm⁻¹, 1.8 km/s, 10 ps, 5.6%; branch 1 at q = (0, 1/3, 0), ×2, 11 cm⁻¹, 1.4 km/s, 14 ps, 4.5%; branch 2 at q = (1/3, 1/3, 0), ×4, 24 cm⁻¹, 2.2 km/s, 3.2 ps, 4.2%; branch 1 at q = (1/3, 0, 1/5), ×4, 18 cm⁻¹, 1.7 km/s, 4.6 ps, 3.8%; branch 3 at q = (0, 0, 1/5), ×2, 24 cm⁻¹, 2.9 km/s, 2.6 ps, 3.6%; branch 1 at q = (1/3, 0, 0), ×2, 11 cm⁻¹, 1.5 km/s, 9.3 ps, 3.2%; branch 3 at q = (0, 1/3, 0), ×2, 28 cm⁻¹, 3.4 km/s, 1.7 ps, 3.2%. The modes nearest Γ also stand for the longer waves that the mesh misses, so their shares, and those of the lowest frequencies, depend on the mesh. The four-phonon rates are sampled at random, so the lifetime and share of a mode that is scattered mostly that way can be far off.", "It would be 21% higher without four-phonon scattering, the same with one isotope of each element, and 1% higher by relaxation times. Tunnelling between modes gives 80% of it, or 0.41 W/(m K), which is left out of the shares of the heat above. Our own correction for the longest sound waves, which phono3py's mesh samples poorly, gives 4% of the conductivity. In grains of 100 nm, whose walls scatter every phonon, it is 0.50 W/(m K), or 98% as much. That includes 0.41 W/(m K) of tunnelling, which was calculated again with the walls' scattering added to the modes' widths. Of the heat in those grains, tunnelling aside, half is carried below 30 cm⁻¹ and nine tenths below 288, and the lowest three branches carry 54%. With tunnelling, the conductivity within such a grain is 0.53 W/(m K) along a, 0.48 along b and 0.49 along c. Tunnelling isn't calculated again for the mean values without four-phonon scattering and with one isotope of each element, but is held at 0.41 W/(m K).", "By the fitted force constants, the lowest optical mode at Γ is 37 cm⁻¹, with 75% of its kinetic energy on F (24% on F6 and 18% on F1) and 23% on Te; and the lowest mode of the waves that double the cell, at the zone-boundary point q = (0, 1, 0), is 28 cm⁻¹, with 36% of its kinetic energy on Te, 35% on F and 30% on Ba. Under 40 cm⁻¹ the fit can be off by tens of cm⁻¹, and can hide a weak instability. A mode can be low because its atoms are heavy, so these shares needn't show which atom is held most loosely.", "At 300 K its phonons are strongly damped. Heat then also shifts their frequencies, which is left out, and can change the value by a third or more.", "A separate calculation of its harmonic spectrum, by frozen waves, found no imaginary mode at its own wavevectors.", "The remaining notes are on the crystal's structure and ground state.", "The ground state's band edges weren't searched for again with spin–orbit coupling, so its gap with that may be too wide."]}, "run_times": {"this_property": ["Drawing of randomly displaced supercells: 4 s on 4 vCPUs (AMD EPYC).", "r²SCAN single point, 74 runs: from 9 s (96 atoms, 2 k-points) to 42 s (160 atoms, 4 k-points) on 16 vCPUs (AMD EPYC), summing to 28 min.", "r²SCAN DFPT permittivity and Born charges with their ground state (32 atoms, 3×3×3 k-mesh, further k-points of its own for the field's response): 36 s on 16 vCPUs (AMD EPYC).", "phono3py and FourPhonon, phonon Boltzmann transport with three-phonon scattering and randomly sampled four-phonon processes, after a fit of force constants to given forces (32 atoms, 180 three-phonon q-points): 9.6 min on 16 vCPUs (Intel Xeon).", "Together these used 10 vCPU-hours."]}}